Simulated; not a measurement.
{"molecule": "Ni(OMe)", "what": "How methoxonickel ionises, takes up an electron and breaks into ions, in the gas", "formula": "CH3NiO", "ligands": {"OMe": "methoxo"}, "about": "Each species is calculated as one molecule in vacuum, in its lowest form found. Molecules are chosen to fill series, and some have never been made.", "series": ["The ions of M(OMe), in the gas", "The ions of NiX, in the gas", "Ions by the loss of OMe from M(OMe), in the gas", "Ions by the loss of X from NiX, in the gas"], "method": {"program": "PySCF 2.15.1, with density fitting. Our own code converges most of its orbitals, by direct minimisation, moves the atoms, and does some of its sums in a faster order.", "structures": "Relaxed in ωB97X-D3(BJ) and def2-TZVP (def2-SVP on C and H past 12 atoms), with core potentials beyond Kr, and with diffuse s and p functions for an anion. Differences of its forces gave the harmonic vibrations. Hirshfeld's charges and spins rest on spherical, spin-restricted Hartree–Fock atoms in their ground configurations, with fractional fillings.", "search": "A neutral's shapes, conformers and spins were searched with the learned potential OrbMol-v2, and then with DFT. Each ion was relaxed in its likely spins, first in def2-SVP, from the neutral's structure, from forms that the potential proposed and, with up to 8 atoms, from stretched and bent ones. It's the lowest form that any start reached, even if its bonds changed. Other isomers weren't searched for, and may lie lower.", "energies": "Differences of single points on those structures, with all electrons and scalar relativity (X2C), in x2c-TZVPPall with diffuse s, p and d functions (on H, x2c-TZVPall with a diffuse s). Each electronic state is the lowest found in ωB97X-D3(BJ), and the other methods start from it. Open shells are unrestricted, and so is a singlet where that was found to lower it. The main method is ωB97M-V, whose VV10 term is added after convergence, and B2GP-PLYP is a double hybrid. Each species has the spin that is lowest in ωB97M-V, unless all three other functionals put another lower. PBE0, and r²SCAN more so, tend to spread a hole or an extra electron too widely, which makes such ions too stable. An anion counts only if it holds its electron, in ωB97M-V and at its own structure, since the energy of one that doesn't depends on the basis.", "CCSD(T)": "On BHandHLYP's determinant of the same state, in x2c-QZVPPall with diffuse s to f functions (on H, x2c-TZVPPall with diffuse s and p). The empty orbitals are cut to the natural ones with fillings over about 10⁻⁴, and MP2 adds the rest. The valence is correlated, with the outer core of groups 1 to 12 and the filled d shell of groups 13 and 14. It isn't extrapolated to a complete basis.", "shared_terms": "Every method's value includes the same spin–orbit shift, from two-component X2C with Boettger's screening, in a split-valence basis, with 30% exact and 70% non-collinear Slater exchange, whose spin part is scaled where a transition metal's spin would otherwise change. In tests that scaling itself lowered a state by up to 0.14 eV (2% of an ionisation energy), and which states had it isn't recorded. The shift can also miss much of a degenerate level's lowering, which matters most in small radicals of heavy metals. Adiabatic values and thresholds are for 0 K, with the same unscaled zero-point energies. Vertical ones have none. An affinity is positive where the anion lies below the neutral.", "neutrals_whose_search_was_refined_in_PBE0-D3(BJ)_in_dft": ["OCH3"]}, "checks_against_measurements": ["On 24 measured vertical ionisation energies of transition metals' compounds (d⁰ and d¹⁰ halides and oxides, metallocenes and two carbonyls), ωB97M-V is off by a mean of 0.22 eV (2.3%), which passes the limit of 5% that was set beforehand, as do its trends. It had no case like this one, so this counts as unchecked.", "On 23 measured adiabatic ionisation energies of transition metals' compounds (small oxides, carbonyls, Cp compounds and three monofluorides), ωB97M-V is off by a mean of 0.22 eV (2.9%), which passes the limit of 5% that was set beforehand, as do its trends. It had no case like this one, so this counts as unchecked.", "On 36 measured adiabatic electron affinities of transition metals' compounds (mostly oxides and carbonyls, with only two halides), ωB97M-V is off by a mean of 0.20 eV (9.8%), which passes the limit of 12% that was set beforehand, as do its trends. It had no case like this one, so this counts as unchecked.", "On 14 measured vertical detachment energies (two thirds of them of metal halides' closed-shell anions), ωB97M-V is off by a mean of 0.13 eV (2.7%), but that is too few to judge. It gave no value for 1 more. Its mean signed error is -2.0%, and its largest is 0.22 eV. Its differences between related molecules are 17% off, and 5 of the 5 that are clearly not zero have the right sign. The other methods' mean errors are PBE0-D3(BJ) 11.1% on 14, r²SCAN-D4 15.0% on 14, B2GP-PLYP-D3(BJ) 5.4% on 14, CCSD(T) 1.2% on 14.", "On 16 measured thresholds of dissociative ionisation (of halomethanes, three hydrides and three carbonyls), ωB97M-V is off by a mean of 0.25 eV (2.1%), which passes the limit of 3% that was set beforehand, as do its trends. It had no case like this one, so this counts as unchecked.", "Vertical affinities and the other thresholds have no check of their own."], "check_of_the_search": "120 of these molecules, of up to 25 atoms, were drawn at random and calculated again from other starts, with twice the search. Of 63 main-group ones, 59 kept their ionisation energies and adiabatic affinity within 0.05 eV (about 0.5% of an ionisation energy), and in 1 a value changed by over 0.2 eV or only one search found the ion. Of 57 with a transition metal, 54 kept their ionisation energies and adiabatic affinity within 0.05 eV (about 0.5% of an ionisation energy), and in none a value changed by over 0.2 eV or only one search found the ion.", "check_in_a_second_code": "Psi4 1.11 repeated ωB97M-V's single points for 56 small molecules drawn at random, from its own first guess and with no search for the electronic state. Of 99 adiabatic ionisation energies and affinities, 88 agree within 0.02 eV (about 0.2% of an ionisation energy, or 1% of an affinity), and 9 differ by over 0.1 eV. In 8 of those Psi4's total energies are the higher, as they would be if it stopped in a higher state. The median difference is 0.3 meV. ", "doubts": ["Some of these results are doubtful; see the notes after them."], "ionisation": {"vertical_ionisation_energy": {"eV": {"ωB97M-V": 7.99, "PBE0-D3(BJ)": 7.88, "r²SCAN-D4": 7.82, "B2GP-PLYP-D3(BJ)": 7.81, "CCSD(T)": 7.99}, "agreement": "They agree on its sign, and span 0.18 eV (2% of ωB97M-V's).", "of_which_eV": {"spin–orbit": 0.01}}, "adiabatic_ionisation_energy": {"eV": {"ωB97M-V": 7.86, "PBE0-D3(BJ)": 7.76, "r²SCAN-D4": 7.7, "B2GP-PLYP-D3(BJ)": 7.61, "CCSD(T)": 7.83}, "agreement": "They agree on its sign, and span 0.25 eV (3% of ωB97M-V's).", "of_which_eV": {"zero-point": -0.01, "spin–orbit": 0.01}}, "the_ion's_relaxation_from_the_neutral's_structure_in_ωB97M-V_eV": -0.12, "the_orbital_that_is_emptied_in_ωB97M-V": {"percent_on": {"Ni 3d": 63, "Ni 4s": 32}, "rms_radius_Å": 1.2, "without_that_electron_it_is_a": "triplet"}}, "attachment": {"vertical_electron_affinity": {"eV": {"ωB97M-V": 0.96, "PBE0-D3(BJ)": 1.07, "r²SCAN-D4": 1.13, "B2GP-PLYP-D3(BJ)": 1.12, "CCSD(T)": 1.14}, "agreement": "They agree on its sign, and span 0.18 eV (19% of ωB97M-V's).", "of_which_eV": {"spin–orbit": 0.0}}, "adiabatic_electron_affinity": {"eV": {"ωB97M-V": 1.14, "PBE0-D3(BJ)": 1.13, "r²SCAN-D4": 1.19, "B2GP-PLYP-D3(BJ)": 1.37, "CCSD(T)": 1.16}, "agreement": "They agree on its sign, and span 0.24 eV (21% of ωB97M-V's).", "of_which_eV": {"zero-point": 0.04, "spin–orbit": 0.01}}, "anion's_vertical_detachment_energy": {"eV": {"ωB97M-V": 1.23, "PBE0-D3(BJ)": 1.24, "r²SCAN-D4": 1.33, "B2GP-PLYP-D3(BJ)": 1.48, "CCSD(T)": 1.41}, "agreement": "They agree on its sign, and span 0.25 eV (20% of ωB97M-V's).", "of_which_eV": {"spin–orbit": 0.0}}, "the_ion's_relaxation_from_the_neutral's_structure_in_ωB97M-V_eV": -0.14, "the_extra_electron's_orbital_in_the_relaxed_anion_in_ωB97M-V": {"percent_on": {"Ni 4s": 67, "O 2p": 8, "beyond the free atoms' filled and partly filled shells": 19}, "rms_radius_Å": 2.1, "without_that_electron_it_is_a": "doublet"}}, "breaking": {"a_threshold_is": "The least energy that an electron has to bring, for two parts at rest in their lowest forms. An ion can appear later than that, since no barrier or rate of breaking is calculated, and attachment happens only at the molecule's resonances, which aren't calculated either. A negative threshold means that the step gives out energy. To break a bond into neutrals or an ion pair, an electron usually has to excite the molecule first, which can take several eV more than the energy given. Only the breaks that are listed were calculated, and another, such as one within a ligand or the loss of H2 or HX, may need less.", "breaks": [{"parts": [{"species": "Ni", "name": "nickel atom", "spins": {"Ni": "triplet", "Ni⁺": "doublet", "Ni⁻": "doublet"}, "in_ωB97M-V_eV": {"adiabatic ionisation energy": 7.5, "adiabatic electron affinity": 1.06}}, {"species": "OCH3", "name": "methoxy radical", "spins": {"OCH3": "doublet", "OCH3⁺": "singlet", "OCH3⁻": "singlet"}, "in_ωB97M-V_eV": {"adiabatic ionisation energy, to OCH3⁺ (rearranged)": 7.17, "adiabatic electron affinity": 1.46}, "notes": ["OCH3⁺ has 1 stretched or broken C–H bond (1.89 Å) and 1 new O–H contact at a bonding distance (0.98 Å).", "In the search's def2-SVP, the lowest form with the neutral's bonds is a triplet 3.5 eV higher, which may not be a minimum."]}], "thresholds": [{"bond dissociation energy at 0 K": "Ni(OMe) → Ni + OCH3", "eV": {"ωB97M-V": 2.77, "PBE0-D3(BJ)": 2.56, "r²SCAN-D4": 2.77, "B2GP-PLYP-D3(BJ)": 1.97, "CCSD(T)": 2.88}, "agreement": "They agree on its sign, and span 0.91 eV (33% of ωB97M-V's).", "of_which_eV": {"zero-point": -0.11, "spin–orbit": 0.0}}, {"dissociative ionisation": "e⁻ + Ni(OMe) → Ni⁺ + OCH3 + 2 e⁻", "eV": {"ωB97M-V": 10.28, "PBE0-D3(BJ)": 10.39, "r²SCAN-D4": 11.05, "B2GP-PLYP-D3(BJ)": 9.62, "CCSD(T)": 10.47}, "agreement": "They agree on its sign, and span 1.43 eV (14% of ωB97M-V's).", "of_which_eV": {"zero-point": -0.11, "spin–orbit": -0.03}, "dissociation_energy_of_Ni(OMe)⁺_into_these_in_ωB97M-V_eV": 2.42}, {"dissociative ionisation": "e⁻ + Ni(OMe) → Ni + OCH3⁺ (rearranged) + 2 e⁻", "eV": {"ωB97M-V": 9.95, "PBE0-D3(BJ)": 9.93, "r²SCAN-D4": 10.21, "B2GP-PLYP-D3(BJ)": 9.14, "CCSD(T)": 10.02}, "agreement": "They agree on its sign, and span 1.07 eV (11% of ωB97M-V's).", "of_which_eV": {"zero-point": 0.0, "spin–orbit": 0.0}, "dissociation_energy_of_Ni(OMe)⁺_into_these_in_ωB97M-V_eV": 2.09}, {"dissociative attachment": "e⁻ + Ni(OMe) → Ni⁻ + OCH3", "eV": {"ωB97M-V": 1.72, "PBE0-D3(BJ)": 1.56, "r²SCAN-D4": 1.79, "B2GP-PLYP-D3(BJ)": 0.97, "CCSD(T)": 1.7}, "agreement": "They agree on its sign, and span 0.82 eV (48% of ωB97M-V's).", "of_which_eV": {"zero-point": -0.11, "spin–orbit": -0.02}, "dissociation_energy_of_Ni(OMe)⁻_into_these_in_ωB97M-V_eV": 2.86}, {"dissociative attachment": "e⁻ + Ni(OMe) → Ni + OCH3⁻", "eV": {"ωB97M-V": 1.31, "PBE0-D3(BJ)": 1.19, "r²SCAN-D4": 1.38, "B2GP-PLYP-D3(BJ)": 0.47, "CCSD(T)": 1.34}, "agreement": "They agree on its sign, and span 0.91 eV (69% of ωB97M-V's).", "of_which_eV": {"zero-point": -0.14, "spin–orbit": 0.0}, "dissociation_energy_of_Ni(OMe)⁻_into_these_in_ωB97M-V_eV": 2.45}, {"ion pair": "e⁻ + Ni(OMe) → Ni⁺ + OCH3⁻ + e⁻", "eV": {"ωB97M-V": 8.82, "PBE0-D3(BJ)": 9.01, "r²SCAN-D4": 9.66, "B2GP-PLYP-D3(BJ)": 8.12, "CCSD(T)": 8.93}, "agreement": "They agree on its sign, and span 1.54 eV (17% of ωB97M-V's).", "of_which_eV": {"zero-point": -0.14, "spin–orbit": -0.03}}]}], "notes": ["In ωB97M-V the lowest dissociative ionisation here is e⁻ + Ni(OMe) → Ni + OCH3⁺ (rearranged) + 2 e⁻, at 9.95 eV. It's the lowest in the other methods too.", "Of the thresholds given, the lowest whose ion keeps its own bonds is e⁻ + Ni(OMe) → Ni⁺ + OCH3 + 2 e⁻, at 10.28 eV.", "In ωB97M-V the lowest dissociative attachment here is e⁻ + Ni(OMe) → Ni + OCH3⁻, at 1.31 eV. It's the lowest in the other methods too."]}, "structures": [{"species": "Ni(OMe)", "spin": "doublet", "⟨S²⟩_in_ωB97M-V": 0.85, "spins_relaxed": ["doublet", "quartet"], "starts_relaxed": {"by the learned potential": 50, "by DFT": 10}, "in_ωB97X-D3(BJ)": {"parts": [{"part": "Ni", "count": 1, "Hirshfeld_charge_e": 0.3, "Hirshfeld_spin": 0.89}, {"part": "OMe", "count": 1, "distances_Å": {"Ni–O": 1.761}, "Hirshfeld_charge_e": -0.3, "Hirshfeld_spin": 0.11}], "zero_point_energy_eV": 1.107, "harmonic_wavenumbers_cm⁻¹": "65 204 574 1119 1145 1192 1481 1501 1504 2987 3036 3047", "atoms_Å": "Ni 0.000 0.000 0.000; C 0.415 1.302 -2.442; O 0.925 0.491 -1.415; H 0.127 2.301 -2.085; H 1.191 1.437 -3.209; H -0.462 0.860 -2.936"}}, {"species": "Ni(OMe)⁺", "spin": "triplet", "⟨S²⟩_in_ωB97M-V": 2.01, "spins_relaxed": ["singlet", "triplet", "quintet"], "electronic_energies_of_other_low_spins_over_this_one_eV": {"singlet": {"ωB97M-V": 0.35, "PBE0-D3(BJ)": 0.36, "r²SCAN-D4": 0.46, "B2GP-PLYP-D3(BJ)": 0.02, "note": "This is a mixture of spins (⟨S²⟩ is 1.01 in ωB97M-V), so the pure singlet's gap may differ much. It's probably about twice as large."}}, "starts_relaxed": {"by the learned potential": 38, "by DFT": 7}, "in_ωB97X-D3(BJ)": {"parts": [{"part": "Ni", "count": 1, "Hirshfeld_charge_e": 0.86, "Hirshfeld_spin": 1.38}, {"part": "OMe", "count": 1, "distances_Å": {"Ni–O": 1.702}, "Hirshfeld_charge_e": 0.14, "Hirshfeld_spin": 0.62}], "zero_point_energy_eV": 1.096, "harmonic_wavenumbers_cm⁻¹": "89 156 533 996 1080 1153 1434 1441 1485 3043 3123 3152", "atoms_Å": "Ni 0.000 0.000 0.000; C 0.277 -1.814 -2.234; O -0.119 -0.625 -1.578; H 0.940 -1.527 -3.057; H -0.624 -2.266 -2.661; H 0.777 -2.508 -1.556"}}, {"species": "Ni(OMe)⁻", "spin": "triplet", "⟨S²⟩_in_ωB97M-V": 2.02, "spins_relaxed": ["singlet", "triplet"], "electronic_energies_of_other_low_spins_over_this_one_eV": {"singlet": {"ωB97M-V": 0.24, "PBE0-D3(BJ)": 0.21, "r²SCAN-D4": 0.26, "B2GP-PLYP-D3(BJ)": -0.29, "note": "This is a mixture of spins (⟨S²⟩ is 0.88 in ωB97M-V), so the pure singlet's gap may differ much. It's probably about twice as large."}}, "starts_relaxed": {"by the learned potential": 28, "by DFT": 6}, "in_ωB97X-D3(BJ)": {"parts": [{"part": "Ni", "count": 1, "Hirshfeld_charge_e": -0.48, "Hirshfeld_spin": 1.89}, {"part": "OMe", "count": 1, "distances_Å": {"Ni–O": 1.866}, "Hirshfeld_charge_e": -0.52, "Hirshfeld_spin": 0.11}], "zero_point_energy_eV": 1.07, "harmonic_wavenumbers_cm⁻¹": "13i 181 420 1130 1164 1188 1469 1489 1496 2894 2912 2919", "atoms_Å": "Ni 0.000 0.000 0.000; C 0.475 1.338 -2.489; O 0.992 0.538 -1.487; H 0.179 2.346 -2.139; H 1.222 1.496 -3.293; H -0.421 0.910 -2.979"}}], "notes_on_the_results": {"doubts": ["The double hybrid lies 0.78 eV outside the other functionals' range for e⁻ + Ni(OMe) → Ni + OCH3⁺ (rearranged) + 2 e⁻ (and over 0.6 eV for 3 more thresholds). Either side may be wrong, as where one determinant describes a species badly.", "In the reference determinant of CCSD(T), Ni(OMe) is a mixture of spins (⟨S²⟩ is 1.41, against 0.75 for a pure doublet), which makes CCSD(T) and B2GP-PLYP-D3(BJ) less sure.", "In B2GP-PLYP-D3(BJ), Ni(OMe) slid away from the electronic state that it started in.", "The methods disagree on the spin of Ni(OMe)⁻: the singlet is lower in B2GP-PLYP-D3(BJ), by up to 0.29 eV. The relaxed Ni(OMe)⁻ is taken as the triplet in every method.", "In ωB97M-V and CCSD(T), Ni(OMe)⁻ slid away from the electronic state that it started in.", "In r²SCAN-D4, Ni slid away from the electronic state that it started in.", "In the reference determinant of CCSD(T), Ni(OMe) at the anion's structure is a mixture of spins (⟨S²⟩ is 1.44, against 0.75 for a pure doublet), which makes CCSD(T) and B2GP-PLYP-D3(BJ) less sure.", "In B2GP-PLYP-D3(BJ) and CCSD(T), Ni(OMe) at the anion's structure slid away from the electronic state that it started in.", "The lowest state of Ni(OMe) at the anion's structure differs from the anion's by more than one electron's orbital, so a spectrum's first strong band may be another's."]}, "run_times": ["search over shapes, conformers and spins, with the learned potential OrbMol-v2 (6 atoms): 25 s on 4 vCPUs (AMD EPYC).", "ωB97X-D3(BJ) relaxations of a neutral species, with its vibrations, and its single points in four functionals and with spin–orbit coupling, and its ions at that structure, its Hartree–Fock orbitals and its dipole in small fields, in PySCF, 3 runs (1 to 6 atoms): 64 to 836 s each on 4 vCPUs (AMD EPYC).", "CCSD(T) in a quadruple-zeta basis, in PySCF, 6 runs (6 atoms): 326 to 489 s each on 8 vCPUs (AMD EPYC, Intel Xeon).", "search over the ions' shapes, conformers and spins, with the learned potential OrbMol-v2, 2 runs (5 to 6 atoms): 34 s each on 4 vCPUs (AMD EPYC).", "ωB97X-D3(BJ) relaxations of a cation, with its vibrations, and its single points in four functionals and with spin–orbit coupling, in PySCF, 3 runs (1 to 6 atoms): 45 to 486 s each on 4 vCPUs (AMD EPYC, Intel Xeon).", "ωB97X-D3(BJ) relaxations of an anion, with its vibrations, and its single points in four functionals and with spin–orbit coupling, in PySCF, 3 runs (1 to 6 atoms): 70 to 793 s each on 4 vCPUs (AMD EPYC, Intel Xeon).", "CCSD(T) in a quadruple-zeta basis, in PySCF, 6 runs (1 to 5 atoms): 11 to 70 s each on 4 vCPUs (AMD EPYC)."]}